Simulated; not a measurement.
{"formula": "Ba2Pt6ZnSi", "space_group": "R-3m", "property": "electric field gradients and quadrupole couplings", "method": {"name": "r²SCAN", "program": "dft", "known_error": "These runs use's own PAW data, which differ from the ground state's."}, "notes": ["The gradients are for atoms at rest. Vzz is the tensor's principal value of largest size. A coupling is the size of eQVzz/h, for the isotope's tabulated quadrupole moment Q (Stone, IAEA, INDC(NDS)-0833, 2021).", "Spin–orbit coupling is left out, which can move the gradients at and beside Pt. In our tests it moved some heavy elements' by next to nothing, and Bi's in Bi₂Se₃ by over half.", "We haven't compared a gradient at Pt with measurement, so the known error doesn't cover it."], "caution": "Some of these results are doubtful; see the notes after them.", "values": {"sites": {"Ba": {"Vzz_1e21_V_per_m2": -7.18, "asymmetry": 0.0, "isotope": "137Ba", "quadrupole_coupling_size_MHz": 41.0, "highest_NQR_line_MHz": 20.5}, "Pt": {"Vzz_1e21_V_per_m2": 25.2, "asymmetry": 0.97, "Vzz_axis": "at 77° to its shortest bond (to Si)"}, "Zn": {"Vzz_1e21_V_per_m2": -10.2, "asymmetry": 0.0, "isotope": "67Zn", "quadrupole_coupling_size_MHz": 30.2, "highest_NQR_line_MHz": 9.06}, "Si": {"Vzz_1e21_V_per_m2": 5.04, "asymmetry": 0.0}}}, "structure": {"cell": {"a": 6.586, "c": 17.114}, "sites": [["Ba", "6c", 0, 0, 0.2919], ["Pt", "18h", 0.1356, 0.8644, 0.1206], ["Zn", "3a", 0, 0, 0], ["Si", "3b", 0, 0, 0.5]], "relaxed_in": "r²SCAN", "starting_structure": "a calculated one from the Alexandria database"}, "ground_state": {"method": "r²SCAN", "program": "dft", "energy_above_hull_meV_per_atom": 47, "magnetic_order": "none"}, "notes_on_the_results": {"notes": ["By Löwdin's projections in the DFT code, Pt's d orbitals hold 9.11 electrons, and dxy + dx²−y² − (dxz + dyz)/2 − dz² is −0.15, with z along the axis of Vzz. These counts move charge from anions to cations, so they compare only between sites with like neighbours, and to about 0.03 electron. A positive imbalance makes Vzz more positive, but uneven p orbitals, which aren't counted, often outweigh it.", "The gradient at Pt is what is left of large parts that cancel.", "At Ba, Zn and Si, a coarser mesh of k-points may change the gradient by up to a quarter, or by 0.04 × 10²¹ V/m² where it is small.", "Where the asymmetry is near 1, Vzz's sign and axis say little."]}, "run_times": {"this_property": ["r²SCAN single point with electric field gradients (10 atoms, 2,000 k-points): 42 s on 4 vCPUs (AMD EPYC).", "r²SCAN single point with electric field gradients on a coarser k-mesh as a check (10 atoms, 1,024 k-points): 42 s on 4 vCPUs (Intel Xeon).", "r²SCAN single point (10 atoms, 432 k-points): 28 s on 4 vCPUs (AMD EPYC).", "Together these used 7.5 vCPU-minutes."]}}